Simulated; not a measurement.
{"reaction": "[VOCl(OH)(H₂O)₂] + e⁻ ⇌ [VCl(OH)₃(H₂O)]⁻", "what": "Reduction of V(IV) with 1 × chloride, at a net charge of 0, to V(III), with no proton", "ligand": {"name": "chloride", "as_a_neutral_molecule": "HCl", "SMILES_without_its_movable_protons,_and_with_its_donors_numbered": "[Cl-:1]"}, "about": "An equilibrium in water at 25 °C and infinite dilution, of the sort that decides what wet etches, cleans and polishes dissolve and keep in solution. A complex here has one central atom, and is given in its lowest form found, with whatever number of bound waters that has. Ions and ligands are crossed to fill series, so many of these species would really precipitate, polymerise or react further, or form too slowly to be seen, and none of that is considered.", "series": ["Reduction of M(IV) with 1 × chloride, at a net charge of 0, to M(III), with no proton", "Reduction of V(IV) with 1 × L, at a net charge of 0, to V(III), with no proton", "Reduction of V(IV) with n × chloride, at a net charge of +1 − n, to V(III), with no proton", "Reduction of V(IV) with 1 × chloride, at a net charge of q, to V(III), with no proton"], "method": {"solvent": "There are two models of the water, both inside a continuum. The fuller one gives each solute 12 explicit outer waters, beyond any that are bound to its centre. The other has no outer waters. The continuum has no hydrogen bonds, and hydrates small or highly charged ions too weakly, so without outer waters a reaction that neutralises charge is often too favourable by many powers of ten.", "structures": "The learned potential OrbMol-v2, with a cheap continuum and corrections from DFT, searched the number of bound waters, the donors, the protons' places, the shape and the conformation. The lowest forms were then relaxed in B3LYP-D4 by PySCF, in C-PCM water with SMD's radii, with def2-SVP on H to F, def2-TZVP on heavier atoms (less the main groups' f functions), and diffuse functions on N, chalcogens and halogens. They were ranked by their free energy in ωB97M-V, the main method, less 8 kJ/mol for each bound water, which is our estimate of its gain from outer waters. The lowest was given outer waters, as were any close second and any likely form with one or two more bound waters, which may last only among outer ones. The lowest of those was then taken, by that method and the potential's vibrations, or by DFT's own where those were in doubt. It's used in every method. The model with no outer waters uses the form from which that cluster was begun, which needn't be its own lowest. Except under its clusters, a species is described below as it is with no outer waters.", "outer_waters": "The learned potential searched about 250 arrangements of the outer waters on that form, and B3LYP-D4 relaxed the whole of the likeliest cluster in which the solute keeps its protons and ligands. Its vibrations are from one-sided differences of DFT's forces, less the potential's estimate of their anharmonic error. A solute X has the chemical potential of X(H₂O)₁₂, less that of (H₂O)₁₂ at a twelfth of the liquid's concentration. One minimum so stands for the liquid's many arrangements. Bound waters may come off as it relaxes, which leaves more than 12 outer ones, and those further ones are subtracted at water's own chemical potential. The solute's conformation isn't searched again among the waters, so it may keep an inner hydrogen bond that they would really open. A free ligand, or an ion with only water's ligands, usually has the mean of two or three independent searches. Any CCSD(T) value with outer waters is ωB97M-V's, plus what CCSD(T) changes in the reaction without them, in which each proton is for this counted as H₃O⁺ less H₂O. There is none if a species has another form among the waters.", "free_energies": "All methods share the terms for nuclear motion: a rigid rotor with B3LYP-D4's unscaled harmonic vibrations, from differences of its forces, with Grimme's free-rotor entropy for modes under about 100 cm⁻¹. Small imaginary wavenumbers, which waters' nearly free turns often give, count as real. The terms include the spin's multiplicity and the symmetry number, which for a complex and its clusters is that of its donors on the nearest ideal polyhedron, halved if it's chiral and its ligand isn't. A linear complex has the whole molecule's, if that is larger. Other forms, conformers and orbital degeneracy aren't counted. Solutes are at 1 mol/L, and water is the pure liquid.", "stand_ins": "So it searched again, with a closed-shell element standing in for the centre, for the forms and outer waters of [VCl(OH)₃(H₂O)]⁻. DFT relaxed both results with the real element, and the second was taken if it was clearly lower or a new form.", "energies": "Final energies are single points by PySCF, in the def2-TZVPD basis with density fitting, in SMD's continuum of water at 25 °C, with SMD18's radii for Br and I and at least 2 Å for each metal. Elements past Kr have def2's scalar-relativistic core potentials, and there is no other relativity, no spin–orbit coupling and no counterpoise correction. The second continuum is C-PCM, with 1.2 times the van der Waals radii (1.32 Å for H, and at least 2.4 Å for metals) and no surface tensions. The values in a vacuum are on the same structures. There most ions with two or more negative charges don't bind their last electrons, which only the basis holds in. Open shells are unrestricted. Several fillings of the centre's open shell were tried where its levels lie close.", "water": "With outer waters, a water molecule's chemical potential is the step from (H₂O)₁₂ to (H₂O)₁₃, by the means of about 16 searches of each. Without them, it's that of one molecule in the continuum, at 55.34 mol/L.", "protons": "With outer waters, the proton's chemical potential is calculated, as the step from (H₂O)₁₂ to H⁺(H₂O)₁₂. Without them it isn't calculated: its hydration free energy is −1112.5 kJ/mol, which Tissandier and colleagues derived from measurements (as given by Kelly, Cramer and Truhlar, J. Phys. Chem. B 111, 408).", "electrons": "The electron is at the standard hydrogen electrode, with H₂ gas at 1 bar calculated in the same method.", "properties": "Charges, spins and Wiberg's bond orders are of ωB97M-V's orbitals in SMD, in intrinsic atomic orbitals that are built on the free atoms' Hartree–Fock orbitals. The frontier levels are that calculation's too, where the lowest empty one is often a diffuse state, and the dipole is about the centre of mass.", "tests": "Of 464 species that were searched again with twice the starts, 13 came out over 14 kJ/mol lower with outer waters, which is 2.5 powers of ten in a constant, and 13 as much higher. The largest fall was 25 kJ/mol. Of 925 searches of outer waters on ions that had several, 1 ended over 25 kJ/mol above their middle one, or the lower of two. Such a stray is left out, but wouldn't be noticed in a complex with a ligand, which nearly always has only one. In 189 reactions with no outer waters, ωB97M-V/def2-QZVPPD was 2.9 kJ/mol from the main method on average (4.2% of their free energies' mean size). In 189 reactions with no outer waters, ωB97M-V by Psi4 was 0.9 kJ/mol from the main method on average (1.3% of their free energies' mean size).", "runs": "The runs below include those on rival forms, whose warnings needn't apply to the forms that are used."}, "results": [{"model": "with 12 outer waters", "equation": "[VOCl(OH)(H₂O)₂] + e⁻ ⇌ [VCl(OH)₃(H₂O)]⁻", "known_error": "Against 76 potentials that were measured, or follow from measured constants, ωB97M-V's values with 12 outer waters were 0.20 V off on average (34% of their mean size), with a mean error of +0.12. The other methods' average misses were: PBE0-D3(BJ) 0.19, r²SCAN-D4 0.31, CCSD(T) 0.08 (on 12). Between like-charged cases that differ only in the ion or the ligand, the 104 changes were off by 35% of their measured mean size, and 96% of the 83 of 0.2 V or more had the right sign. Within one oxidation state, the 46 changes were off by 14% of their measured mean size, and 100% of the 35 of 0.2 V or more had the right sign. The check of ωB97M-V, whose marks were 0.3 V, 50% and 85%, was passed. For the 5 with this case's charges, the mean error was +0.05, with a standard deviation of 0.33. For the 3 with this ion, the mean error was +0.43. For the 6 with this ligand, the mean error was +0.02, with a standard deviation of 0.19.", "scatter": "Independent searches of one solute's outer waters scatter by about 6 kJ/mol, which here is a standard deviation of about 0.08 in the value.", "standard potential against the hydrogen electrode, in V": {"ωB97M-V": 0.06, "PBE0-D3(BJ)": 0.02, "r²SCAN-D4": -0.36}, "agreement": "The 3 methods differ in sign, and span 0.42. They share the structures and the model of the water, whose errors aren't in that spread."}, {"model": "with no outer waters", "equation": "[VOCl(OH)(H₂O)₂] + e⁻ ⇌ [VCl(OH)₃(H₂O)]⁻", "known_error": "Against 76 potentials that were measured, or follow from measured constants, ωB97M-V's values with no outer waters were 0.47 V off on average (83% of their mean size), with a mean error of +0.43. The other methods' average misses were: PBE0-D3(BJ) 0.36, r²SCAN-D4 0.27, LC-ωPBE-D3(BJ) 0.44, CCSD(T) 0.29 (on 12). Between like-charged cases that differ only in the ion or the ligand, the 104 changes were off by 29% of their measured mean size, and 99% of the 83 of 0.2 V or more had the right sign. Within one oxidation state, the 46 changes were off by 18% of their measured mean size, and 100% of the 35 of 0.2 V or more had the right sign. The check of ωB97M-V, whose marks were 0.3 V, 50% and 85%, was missed. For the 5 with this case's charges, the mean error was +0.32, with a standard deviation of 0.23. For the 3 with this ion, the mean error was +0.51. For the 6 with this ligand, the mean error was +0.51, with a standard deviation of 0.38.", "standard potential against the hydrogen electrode, in V": {"ωB97M-V": 0.23, "PBE0-D3(BJ)": -0.03, "r²SCAN-D4": -0.38, "LC-ωPBE-D3(BJ)": 0.05}, "agreement": "The 4 methods differ in sign, and span 0.61, or 265% of ωB97M-V's value. They share the structures and the model of the water, whose errors aren't in that spread.", "in_another_continuum": {"ωB97M-V in C-PCM": 0.28}}], "free_energy's_parts_kJ_per_mol, with H₂ as the reductant": {"ωB97M-V energy in a vacuum": 1286.8, "ωB97M-V SMD solvation": -170.7, "the protons' cited hydration": -1112.5, "B3LYP-D4 nuclear motion, with spin and symmetry": -26.2, "total with no outer waters": -22.7, "ωB97M-V change to the model with outer waters": 16.6, "total with 12 outer waters": -6.1}, "species": [{"species": "[VOCl(OH)(H₂O)₂]", "spin": "doublet", "spins_tried": ["doublet"], "ωB97M-V_⟨S²⟩": 0.763, "coordination_number": 5, "shape": "distorted trigonal bipyramidal", "opposite_each_other": ["H₂O and H₂O"], "bonds_to_the_centre": [{"donor": "Cl", "B3LYP-D4_lengths_Å": [2.334], "ωB97M-V_bond_orders": [0.55]}, {"donor": "O", "B3LYP-D4_lengths_Å": [1.595], "ωB97M-V_bond_orders": [1.98]}, {"donor": "OH", "B3LYP-D4_lengths_Å": [1.863], "ωB97M-V_bond_orders": [0.7]}, {"donor": "H₂O", "B3LYP-D4_lengths_Å": [2.075, 2.085], "ωB97M-V_bond_orders": [0.32, 0.31]}], "ωB97M-V_charges_e": {"V": 1.35, "Cl": -0.62, "O": -0.59, "H₂O, on average": 0.19, "OH": -0.52}, "ωB97M-V_spin_on_the_centre": 1.11, "most_positive_proton": {"on": "O", "ωB97M-V_charge_e": 0.445, "B3LYP-D4_bond_length_Å": 0.973}, "ωB97M-V_levels_eV": {"highest filled": -9.644, "lowest empty": 0.502}, "ωB97M-V_dipole_D": 4.68, "ωB97M-V_SMD_solvation_energy_kJ_per_mol": -124.7, "B3LYP-D4_zero_point_energy_kJ_per_mol": 177.6, "symmetry_number": 1, "searched": {"relaxations by the learned potential": 132, "constitutions ranked by DFT": 7, "forms that DFT began to relax": 7}, "other_forms": [{"form": "[VOCl(OH)(H₂O)₃]", "spin": "doublet", "shape": "octahedral", "donors": {"Cl": 1, "H₂O": 3, "O": 1, "OH": 1}, "free_energy_above_it_with_no_outer_waters_kJ_per_mol": {"ωB97M-V": 11.7, "PBE0-D3(BJ)": 17.4, "r²SCAN-D4": 13.0, "LC-ωPBE-D3(BJ)": 15.5}}], "B3LYP-D4_harmonic_wavenumbers_cm⁻¹": "82 146 160 178 200 202 226 239 268 293 322 355 382 417 464 597 641 682 805 1016 1568 1601 3725 3731 3787 3800 3807", "B3LYP-D4_atoms_Å": "V 0.000 0.000 0.000; Cl -1.813 -0.374 -1.421; O 1.100 0.955 -0.649; O 0.732 -1.850 -0.623; O 0.426 -0.649 1.693; O -1.215 1.393 0.944; H 0.255 -0.073 2.454; H 0.208 -2.371 -1.254; H -0.805 1.942 1.634; H 1.001 -2.456 0.090; H -1.728 1.995 0.379", "forms_compared_with_outer_waters": {"about": "Each is from its own search, and as DFT left it. Their free energies are by ωB97M-V and the learned potential's vibrations, and are unsure by about 10 kJ/mol. ", "forms": [{"form": "[VOCl(OH)(H₂O)₂]", "spin": "doublet", "shape": "square pyramidal", "donors": {"Cl": 1, "O": 1, "H₂O": 2, "OH": 1}, "free_energy_kJ_per_mol": 0}, {"form": "[VOCl(OH)(H₂O)₃]", "spin": "doublet", "shape": "octahedral", "donors": {"Cl": 1, "H₂O": 3, "O": 1, "OH": 1}, "free_energy_kJ_per_mol": 14}]}, "its_clusters_with_outer_waters": [{"hydrogen_bonds_given_to_the_outer_waters": 5, "hydrogen_bonds_taken_from_them": 3, "ωB97M-V_charge_on_them_e": 0.18, "B3LYP-D4_bonds_to_the_centre_Å": {"Cl": [2.39], "O": [1.593], "OH": [1.92], "H₂O": [1.999, 2.01]}, "ωB97M-V_chemical_potential_less_that_with_no_outer_waters_kJ_per_mol": -25.4}], "the_first_cluster's_B3LYP-D4_atoms_Å": "V 0.000 0.000 0.000; Cl -1.520 -0.426 -1.794; O 1.377 0.462 -0.653; O 0.112 -1.991 0.149; O 0.175 -0.044 1.911; O -1.033 1.700 0.288; H -0.030 0.794 2.361; H -0.222 -2.662 -0.518; H -1.227 2.016 1.218; H 0.571 -2.486 0.888; H -1.750 2.031 -0.329; O -0.777 -3.902 -1.436; H -0.854 -3.608 -2.356; H -1.712 -4.036 -1.130; O 1.367 -3.372 2.035; H 0.738 -3.800 2.636; H 1.770 -2.634 2.560; O -3.356 0.638 3.666; H -4.061 0.602 2.981; H -2.852 -0.195 3.519; O -1.849 -1.540 2.823; H -1.545 -2.361 3.236; H -1.030 -1.057 2.519; O -3.443 -1.595 0.591; H -2.836 -1.627 1.374; H -2.913 -1.190 -0.124; O -3.332 -4.138 -0.496; H -3.442 -3.268 -0.042; H -3.421 -4.803 0.204; O -5.254 2.553 -0.046; H -5.244 1.755 0.540; H -5.313 3.309 0.557; O -1.395 2.289 2.820; H -1.539 3.206 3.097; H -2.167 1.762 3.167; O -2.180 5.069 -2.356; H -2.472 4.184 -2.036; H -2.825 5.308 -3.037; O -2.906 2.581 -1.354; H -2.951 1.862 -2.007; H -3.787 2.573 -0.885; O 2.318 -1.084 3.126; H 2.203 -0.956 4.080; H 1.534 -0.632 2.703; O -5.145 0.323 1.528; H -6.004 -0.078 1.730; H -4.597 -0.401 1.127"}, {"species": "[VCl(OH)₃(H₂O)]⁻", "spin": "triplet", "spins_tried": ["triplet"], "ωB97M-V_⟨S²⟩": 2.009, "coordination_number": 5, "shape": "trigonal bipyramidal", "opposite_each_other": ["Cl and H₂O"], "bonds_to_the_centre": [{"donor": "Cl", "B3LYP-D4_lengths_Å": [2.445], "ωB97M-V_bond_orders": [0.43]}, {"donor": "OH", "B3LYP-D4_lengths_Å": [1.886, 1.887, 1.888], "ωB97M-V_bond_orders": [0.69, 0.68, 0.68]}, {"donor": "H₂O", "B3LYP-D4_lengths_Å": [2.182], "ωB97M-V_bond_orders": [0.23]}], "ωB97M-V_charges_e": {"V": 1.33, "Cl": -0.72, "OH, on average": -0.58, "H₂O": 0.13}, "ωB97M-V_spin_on_the_centre": 2.0, "most_positive_proton": {"on": "O", "ωB97M-V_charge_e": 0.431, "B3LYP-D4_bond_length_Å": 0.971}, "ωB97M-V_levels_eV": {"highest filled": -8.358, "lowest empty": 0.715}, "ωB97M-V_dipole_D": 5.13, "ωB97M-V_SMD_solvation_energy_kJ_per_mol": -295.4, "B3LYP-D4_zero_point_energy_kJ_per_mol": 168.8, "symmetry_number": 3, "searched": {"relaxations by the learned potential": 264, "constitutions ranked by DFT": 7, "forms that DFT began to relax": 13}, "B3LYP-D4_harmonic_wavenumbers_cm⁻¹": "21i 105 111 166 167 171 184 206 242 306 389 415 427 438 558 563 589 598 688 690 710 1575 3749 3777 3778 3780 3821", "B3LYP-D4_atoms_Å": "V 0.000 0.000 0.000; Cl -2.413 0.165 0.357; O -0.197 -0.895 -1.651; O 0.241 1.871 0.061; O 2.149 -0.148 -0.347; O 0.266 -1.010 1.570; H 2.370 -0.478 -1.234; H -1.122 -1.055 -1.895; H -0.581 2.360 0.221; H -0.554 -1.181 2.059; H 2.620 0.697 -0.266", "its_clusters_with_outer_waters": [{"hydrogen_bonds_given_to_the_outer_waters": 4, "hydrogen_bonds_taken_from_them": 8, "ωB97M-V_charge_on_them_e": -0.32, "B3LYP-D4_bonds_to_the_centre_Å": {"Cl": [2.493], "OH": [1.881, 1.894, 1.9], "H₂O": [2.124]}, "ωB97M-V_chemical_potential_less_that_with_no_outer_waters_kJ_per_mol": -15.9}], "the_first_cluster's_B3LYP-D4_atoms_Å": "V 0.000 0.000 0.000; Cl -2.175 0.588 1.067; O -0.858 -1.093 -1.288; O 0.327 1.814 -0.373; O 1.827 -0.472 -0.976; O 0.698 -0.727 1.611; H 2.054 -1.448 -0.979; H -1.827 -1.193 -1.198; H -0.358 2.429 -0.067; H 0.097 -0.752 2.383; H 2.623 -0.004 -0.594; O 2.392 -3.085 -0.890; H 2.423 -3.127 0.096; H 1.500 -3.430 -1.131; O 3.864 0.988 -0.034; H 3.505 1.765 -0.520; H 3.530 1.068 0.892; O 2.471 2.817 -1.640; H 1.648 2.516 -1.166; H 2.479 2.252 -2.435; O -3.635 -1.705 -0.722; H -3.325 -2.615 -0.499; H -3.439 -1.158 0.060; O -0.217 -3.680 -1.595; H -0.176 -3.785 -2.575; H -0.417 -2.710 -1.474; O 2.373 -2.806 1.844; H 1.899 -3.497 2.331; H 1.733 -2.042 1.786; O -0.346 -0.868 -3.954; H -0.549 -0.922 -2.984; H 0.492 -0.358 -3.984; O -1.193 -0.654 3.797; H -1.740 -0.265 3.082; H -1.590 -1.523 3.963; O -0.066 -3.550 -4.380; H -0.108 -2.559 -4.313; H 0.829 -3.743 -4.699; O 2.062 0.574 -3.520; H 2.019 0.141 -2.633; H 2.854 0.206 -3.941; O 2.711 0.908 2.468; H 1.984 0.290 2.193; H 3.249 0.402 3.095; O -2.589 -4.256 -0.313; H -3.100 -4.934 -0.781; H -1.746 -4.170 -0.823"}], "run_times": ["a search by a learned potential (OrbMol-v2, with a cheap continuum), with single points and forces by B3LYP-D4 in C-PCM water in PySCF, 2 runs (14 to 17 atoms): 189 to 287 s each on 8 vCPUs (Intel Xeon).", "relaxation of the likeliest forms by B3LYP-D4 in C-PCM water, in PySCF, 3 runs (14 atoms): 400 to 920 s each on 8 vCPUs (Intel Xeon).", "a search by a learned potential (OrbMol-v2, with a cheap continuum), with single points by B3LYP-D4 in C-PCM water in PySCF (3 atoms): 18 s on 8 vCPUs (AMD EPYC).", "relaxation of the likeliest forms by B3LYP-D4 in C-PCM water, in PySCF (3 atoms): 17 s on 4 vCPUs (AMD EPYC).", "vibrations by B3LYP-D4 in C-PCM water, in PySCF, 2 runs (2 to 3 atoms): 5 to 7 s each on 4 vCPUs (AMD EPYC).", "def2-TZVPD single points in PySCF, in four functionals in SMD water, and in ωB97M-V also in C-PCM and a vacuum, 10 runs (2 to 14 atoms): 5 to 471 s each on 4 vCPUs (AMD EPYC, Intel Xeon).", "vibrations by B3LYP-D4 in C-PCM water, in PySCF, 3 runs (11 to 14 atoms): 130 to 260 s each on 16 vCPUs (AMD EPYC, Intel Xeon).", "a search of outer waters by a learned potential (OrbMol-v2, with a cheap continuum), 3 runs (47 to 50 atoms): 595 to 1,070 s each on 32 vCPUs (AMD EPYC).", "relaxation with outer waters by B3LYP-D4 in C-PCM water, in PySCF, 4 runs (47 to 50 atoms): 821 to 1,620 s each on 16 vCPUs (AMD EPYC, Intel Xeon).", "def2-TZVPD single points in PySCF, in three functionals in SMD water, 3 runs (47 to 50 atoms): 978 to 1,291 s each on 16 vCPUs (AMD EPYC, Intel Xeon).", "vibrations with outer waters by B3LYP-D4 in C-PCM water, in PySCF, 4 runs (47 atoms): 1,746 to 2,132 s each on 32 vCPUs (AMD EPYC, Intel Xeon).", "a search by a learned potential (OrbMol-v2, with a cheap continuum and a closed-shell stand-in for the centre), with single points and forces by B3LYP-D4 in C-PCM water in PySCF (14 atoms): 122 s on 8 vCPUs (Intel Xeon).", "a search for forms with more bound waters by a learned potential (OrbMol-v2, with a cheap continuum), with single points by B3LYP-D4 in C-PCM water in PySCF (14 atoms): 54 s on 8 vCPUs (Intel Xeon).", "a search of outer waters by a learned potential (OrbMol-v2, with a cheap continuum), with a closed-shell stand-in for the centre (47 atoms): 950 s on 32 vCPUs (AMD EPYC).", "relaxation by B3LYP-D4 in C-PCM water, in PySCF (2 atoms): 17 s on 4 vCPUs (AMD EPYC)."]}